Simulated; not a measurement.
{"formula": "YAgS2", "space_group": "P-42_1m", "property": "dielectric response", "method": {"name": "r²SCAN perturbation theory, at 0 K", "program": "dft", "known_error": "In our tests against measurements, in r²SCAN, electronic permittivities over 5, in transition metals' compounds, were typically 16% too high (12 crystals), and static ones under 20 in those compounds were 13% off (10, mostly measured at room temperature)."}, "notes": ["The indices and the reflectance, at normal incidence, hold well below the gap and above the vibrations, and the polarisability is by Clausius and Mossotti's relation. A single permittivity is a mean over directions, and the single index and the reflectance follow from the mean electronic permittivity. The principal indices are listed lowest first, and the birefringence is their spread.", "Tensors have x along a and y in the plane of a and b, and a Born tensor is that of the atom at its site's listed position, with a row for each direction of the field.", "The listed frequencies are harmonic, at Γ and transverse, with each degenerate set given once. Stability away from Γ wasn't calculated.", "The static permittivity is for a cell that keeps its shape, so it leaves out any part from a piezoelectric strain.", "The remaining notes are on the crystal's structure and ground state.", "r²SCAN puts Cu's and Ag's filled d levels too high, so such a compound's gap is typically 0.6 to 1.1 eV too narrow, and can close."], "caution": "Some of these results are doubtful; see the notes after them.", "structure": {"cell": {"a": 6.545, "c": 4.093}, "sites": [["Ag", "2a", 0, 0, 0], ["Y", "2c", 0, 0.5, 0.2335], ["S", "4e", 0.2004, 0.7004, 0.7352]], "relaxed_in": "r²SCAN", "starting_structure": "a calculated one from the Open Quantum Materials Database"}, "values": {"static_permittivity": 16.7, "electronic_permittivity": 6.9, "ionic_permittivity": 9.79, "refractive_index": 2.63, "principal_refractive_indices": [2.538, 2.671, 2.671], "birefringence": 0.132, "reflectance_below_the_gap": 0.201, "electronic_polarisability_Å3_per_formula_unit": 13.9, "static_permittivity_tensor": [[16.8, 0, 0], [0, 16.8, 0], [0, 0, 16.4]], "electronic_permittivity_tensor": [[7.13, 0, 0], [0, 7.13, 0], [0, 0, 6.44]], "born_charges_e": [{"site": "Ag", "mean": 0.93, "tensor": [[1.01, 0.09, 0], [-0.09, 1.01, 0], [0, 0, 0.78]]}, {"site": "Y", "mean": 4.28, "tensor": [[4.22, -0.13, 0], [-0.13, 4.22, 0], [0, 0, 4.39]]}, {"site": "S", "mean": -2.6, "tensor": [[-2.61, -0.79, -0.1], [-0.79, -2.61, -0.1], [-0.04, -0.04, -2.59]]}], "infrared_active_frequencies_cm-1": [73, 78, 91, 168, 189, 200, 226, 264, 323], "permittivity_that_each_adds": [0.27, 0.0, 0.07, 1.13, 3.3, 4.36, 0.02, 0.63, 0.02], "other_optical_frequencies_cm-1": [38, 87, 161, 228, 257, 270], "highest_polar_longitudinal_frequency_cm-1": 328}, "ground_state": {"method": "r²SCAN", "program": "dft", "energy_above_hull_meV_per_atom": 0, "magnetic_order": "none"}, "notes_on_the_results": {"notes": ["The k-mesh may be coarse for the vibrations. It wasn't refined further, since a small error in their forces would change the static permittivity by under 4%.", "Of the 9.79 that the ions add to the mean permittivity, 4.36 comes from the vibration at 200 cm⁻¹ (kinetic energy 66% S and 26% Y), 3.30 from that at 189 cm⁻¹ (66% S and 33% Y) and 1.13 from that at 168 cm⁻¹ (84% Y and 12% S). The lowest vibration that adds 0.1 or more is at 73 cm⁻¹ (70% Ag and 22% Y), and adds 0.27. The polar vibrations' mean frequency, weighted by what each adds and taken over inverse squares, is 178 cm⁻¹.", "The lowest optical vibration's kinetic energy is 97% Ag, and the highest one's 100% S."]}, "run_times": {"this_property": ["r²SCAN DFPT Γ-point phonons, permittivity and Born charges with their ground state (8 atoms, 80 k-points, further k-points of its own for the field's response): 39 s on 16 vCPUs (Intel Xeon)."]}}